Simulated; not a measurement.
{"formula": "Li5OsO5", "space_group": "C2/m", "property": "magnetic ordering temperature, exchange couplings and magnons", "method": {"name": "r²SCAN linear response, with a classical Monte Carlo", "program": "The DFT code and UppASD 6.0.2", "known_error": "On insulators it came within a fifth of the measured ordering temperature for 10 of 16 in our first test, but within a quarter for only 3 of 11 in a second, where it gave 0.5 to 5 times the measured one."}, "notes": ["The spins are turned slightly, with all the electrons free to relax, and the energy is mapped on E = −Σ J e·e over pairs of unit vectors, so a positive J favours parallel spins.", "The response is on a k-mesh of 112 points, with 232 empty bands and a smearing of 0.05 eV.", "Moments on 4d and 5d elements, here Os, often shrink when they're turned far, which this model leaves out. Of the insulators on which we first tested this response against measurement, only one had such spins.", "The Curie–Weiss temperature is much rougher than an ordering temperature, and can have the wrong sign where couplings compete.", "A coupling's neighbours are the number of such pairs that an atom of its first site has, on average.", "With the same couplings, quantum spins S would have mean-field and Curie–Weiss temperatures (S + 1)/S times as large as these classical ones.", "An element's sites are numbered as they come in the structure.", "The values leave out spin–orbit coupling.", "The remaining notes are on the crystal's structure and ground state.", "With spin–orbit coupling a gap in r²SCAN is usually too narrow, so it needn't be nearer the real one than the gap without.", "The magnetic orders were compared without spin–orbit coupling, which is strong on Os, and can change which is lowest.", "r²SCAN can choose the wrong magnetic order, or give one to a crystal that really has none."], "caution": "Some of these results are doubtful; see the notes after them.", "structure": {"cell": {"a": 9.688, "b": 3.847, "c": 5.792, "beta": 108.29}, "sites": [["Li", "2a", 0, 0, 0], ["Li", "4i", 0.2862, 0, 0.1522], ["Li", "4i", 0.305, 0, 0.6403], ["Os", "2c", 0, 0, 0.5], ["O", "2d", 0, 0.5, 0.5], ["O", "4i", 0.1457, 0, 0.3257], ["O", "4i", 0.1539, 0, 0.8191]], "relaxed_in": "r²SCAN", "starting_structure": "a calculated one, made by putting other elements into a structure from the Materials Project or the Crystallography Open Database and relaxing it with the learned potential PET-OMat"}, "values": {"neel_temperature_K": 157, "mean_field_temperature_K": 771, "curie_weiss_temperature_K": -674, "model_keeps_the_order": true, "magnon_bandwidth_meV": 170, "fastest_magnon_speed_km_per_s": 97, "mean_spins_with_what_they_induce_μB": {"Os": 2.57}, "chief_couplings": [{"pair": "Os–Os", "distance_Å": 3.85, "neighbours": 2, "spins": "opposed", "J_meV": -87.4}, {"pair": "Os–Os", "distance_Å": 5.21, "neighbours": 4, "spins": "half opposed", "J_meV": -0.5}, {"pair": "Os–Os", "distance_Å": 5.79, "neighbours": 2, "spins": "opposed", "J_meV": -4.8}, {"pair": "Os–Os", "distance_Å": 7.69, "neighbours": 2, "spins": "parallel", "J_meV": 8.5}]}, "ground_state": {"method": "r²SCAN", "program": "dft", "energy_above_hull_meV_per_atom": 0, "magnetic_order": "antiferromagnetic"}, "notes_on_the_results": {"notes": ["In this calculation it is an insulator. The moments on O2 (0.10 μB) and O3 (0.12 μB) count as induced, and not as spins.", "All of one atom's couplings add up to: Os +199 meV. In such a sum each counts as positive where it favours this order. The model fades them out between 7 and 14 Å, and each sum is of the faded ones, though the chief couplings are given whole. In the model, parallel spins lie 187 meV per spin above this order, with the structure held.", "In the model this order is stable against every small turn, so no spiral, canting or other order lies lower.", "In one direction its order has next to no stiffness, since its layers or chains are hardly coupled or since couplings cancel, and a lone layer or chain of such spins never quite orders. So the Monte Carlo's figure is only an estimate: the temperature at which the order spreads across the finite sample that was simulated, or across one of its layers. Whether and where the real crystal orders would depend on its anisotropy and on quantum fluctuations, which are left out.", "The magnons are from linear spin-wave theory without anisotropy. The long waves' speed in the slowest direction couldn't be settled.", "The remaining notes are on the crystal's structure and ground state.", "Without a U, the gap in r²SCAN of a compound with moments on an open d shell can be several times too narrow."]}, "run_times": {"this_property": ["r²SCAN single point (22 atoms, 80 k-points, spin-polarised, light settings): 14 s on 16 vCPUs (Intel Xeon).", "r²SCAN single point with exchange couplings (22 atoms, 112 k-points, spin-polarised): 5.6 min on 16 vCPUs (Intel Xeon).", "UppASD, classical Heisenberg Monte Carlo temperature scan with the model's ground state and spin waves (2 spins and 110 couplings per cell, supercells of some thousands of spins): 14 s on 16 vCPUs (Intel Xeon).", "Together these used 98 vCPU-minutes."]}}